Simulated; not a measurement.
{"material": "amorphous SiO₂/largely crystalline HfO₂ with an oxide layer of 50% V and 50% Zr", "family": "dipole layers between amorphous silica and largely crystalline hafnia", "design": {"dopant": "V", "codopant": "Zr", "share": 50}, "added_cations_1e14_per_cm2": {"V": 3.63, "Zr": 3.63}, "method": "Learned potentials made this structure. NEP89 quenched the two films, and PET-MAD relaxed them, and then, with every mass set to 25 u, melted the middle of the stack at 5000 K, held it at 3200 K for 4.5 ps, cooled it to 1400 K in 9 ps and then to 100 K, and relaxed it. r²SCAN at 500 eV (PAW, Γ point, dipole correction) then relaxed it for up to 12 steps, towards 0.12 eV/Å. Atoms tagged 0 stayed where the potentials put them, and those tagged 2 moved as one body. The undoped stacks' and crystalline oxides' values were calculated beforehand in the DFT code, with the same PAW files. A threshold shift is the vacuum step of a blank, which is the same stack with a layer of HfO₂, less this stack's.", "check_against_measurements": "This method missed its check: for six elements, differences between mean shifts were 0.32 V off, where 0.25 was allowed and predicting no change gives 0.44. That supports a large change's direction, and not its size. The other quantities are unchecked. No measured shift was compared for V. No measured shift was compared for Zr.", "limits": "There is no silicon channel, gate metal or fixed charge, and the layer was put at the interface by hand. The potentials have no explicit long-range electrostatics. PET-MAD's energies favour large dipoles more than r²SCAN's do, so it probably exaggerates differences between layers. The slab's free faces can set its gap. The melt's height is fixed by an assumed volume for each oxide, which the added thickness mostly repeats.", "note": "This is one small glass. Its step scatters from glass to glass by 0.6 to 1.2 V, depending on the layer, so only the mean of many is a prediction. A state's shares are as the DFT code divides it among the atoms, and another division would give other shares.", "zero_of_the_shifts": "The blank only adds HfO₂ to HfO₂, which should shift nothing, yet its vacuum step lies 0.26 ± 0.05 V from that of the stack with no layer, for an unknown cause. So the zero of these shifts is unsure by about that much, and those from the blank were mostly more negative than the measured ones. This layer's mean shift is negative from the blank and positive from the stack with no layer, so the calculation doesn't show which way it moves a threshold.", "threshold_shift_of_all_cells_V": {"mean": -0.211, "standard_error": 0.069, "cells": 127, "mean_from_the_stack_with_no_layer": 0.052}, "r2SCAN": {"vacuum_step_hafnia_less_silica_eV": -1.799, "slab_gap_eV": 2.155, "highest_filled_state_shares": {"O": 0.95, "Si": 0.03, "Hf": 0.0, "Zr": 0.01, "V": 0.0}, "lowest_empty_state_shares": {"O": 0.24, "Si": 0.0, "Hf": 0.03, "Zr": 0.0, "V": 0.73}, "threshold_shift_V": 0.849, "largest_force_left_eV_per_angstrom": 0.116, "dopants": {"V": {"effective_coordination_number": 3.87, "oxygen_bond_angstrom": 1.716, "share_of_its_oxygens_on_Si": 0.29, "share_of_its_oxygens_on_Hf": 0.59}, "Zr": {"effective_coordination_number": 4.67, "oxygen_bond_angstrom": 2.061, "share_of_its_oxygens_on_Si": 0.44, "share_of_its_oxygens_on_Hf": 0.44}}, "Si_O_Si_bridges": 42, "oxygens_on_one_Si": 12, "O_O_bonds": 0}, "structure_from_the_learned_potentials": {"cell_angstrom": [10.5, 10.5, 30.0], "elements": "O O O O Si O O Si O O O Si O O Si O O Si O O O O O O O O O O Si O Si O Si O O Si O Si O O O O Si O Si O O Si O O Si Si Si O O Si O O O O O Si Si O Si Si O Si Si Si O O O O O O O O O O Hf Hf Hf Hf Hf O Hf O O Hf Hf O O O O O O O O Hf O O O Hf Hf O Hf O O Hf Hf O Hf O O Hf O O O O O O Hf O O Hf Hf Hf O O Hf Hf Hf O Hf O O O O O O O O O O O O O O Zr O Zr O O O O O V Zr V Zr V O O O O O O O V", "tags": "01000010101100001000110010110110011101110110101010101000111111100011011021212121222121112212122222112212122111122221211112211211211122221111122111111111111111111111111111", "positions_angstrom": [[1.927, 1.31, 7.85], [2.892, 10.145, 17.283], [3.949, 4.829, 6.078], [0.362, 1.265, 5.729], [1.901, 1.433, 6.217], [4.692, 8.739, 5.594], [5.767, 5.227, 17.002], [2.369, 4.428, 6.208], [2.364, 5.424, 13.763], [0.579, 6.617, 7.652], [6.708, 7.105, 11.864], [5.593, 6.387, 15.886], [9.398, 4.539, 7.429], [5.057, 4.369, 8.279], [8.849, 8.543, 6.274], [2.846, 0.21, 5.702], [0.838, 9.191, 12.385], [0.757, 1.27, 8.966], [10.086, 7.746, 5.553], [2.122, 8.178, 6.073], [8.322, 5.17, 12.454], [9.166, 2.955, 11.016], [7.41, 8.107, 5.641], [7.438, 3.297, 8.655], [5.23, 2.947, 10.408], [5.612, 6.641, 6.888], [5.027, 8.046, 9.905], [1.159, 5.993, 16.187], [5.364, 5.053, 6.848], [0.809, 4.143, 12.048], [4.87, 3.002, 11.998], [6.166, 9.104, 7.712], [8.04, 3.655, 7.178], [3.39, 3.616, 12.115], [0.065, 4.964, 9.748], [8.747, 8.042, 9.458], [9.86, 1.13, 8.161], [0.121, 9.831, 11.085], [5.048, 1.356, 12.24], [0.93, 2.58, 9.871], [2.357, 2.89, 5.655], [7.471, 8.861, 10.021], [7.621, 5.908, 11.222], [6.804, 4.389, 6.367], [2.093, 4.02, 12.987], [1.598, 4.3, 7.664], [5.888, 9.595, 11.891], [5.981, 8.136, 6.405], [7.24, 1.162, 10.751], [1.528, 5.65, 5.454], [5.806, 0.489, 11.044], [9.491, 1.085, 6.574], [6.107, 3.875, 9.413], [8.904, 10.156, 6.122], [3.611, 9.394, 7.9], [0.962, 7.053, 6.135], [5.796, 3.486, 13.209], [10.027, 8.608, 10.226], [8.521, 6.531, 10.009], [1.069, 0.058, 9.994], [6.546, 5.017, 10.435], [8.485, 1.632, 11.689], [6.253, 8.334, 10.967], [8.875, 8.168, 7.848], [4.966, 9.235, 8.791], [0.256, 5.11, 8.167], [1.775, 8.035, 14.51], [0.083, 3.655, 10.702], [3.306, 9.262, 6.301], [0.636, 9.117, 13.993], [5.087, 0.141, 9.637], [8.444, 2.309, 6.354], [2.518, 6.618, 24.484], [2.445, 5.528, 20.91], [2.514, 1.368, 24.487], [3.965, 2.908, 18.505], [6.016, 9.058, 24.543], [5.857, 2.929, 20.515], [4.263, 1.408, 22.533], [2.409, 2.881, 20.602], [9.517, 5.246, 23.013], [4.266, 2.661, 24.117], [0.767, 7.91, 24.115], [7.866, 6.671, 20.453], [7.765, 7.91, 24.114], [0.532, 0.654, 18.566], [0.639, 7.053, 20.378], [9.236, 8.073, 20.15], [7.765, 1.41, 22.532], [0.766, 2.66, 24.116], [0.523, 1.719, 20.487], [2.517, 9.058, 24.546], [7.868, 5.686, 18.688], [0.768, 4.132, 22.727], [0.762, 1.409, 22.531], [2.517, 3.809, 24.544], [9.515, 6.614, 24.485], [7.764, 6.66, 22.53], [0.784, 8.666, 18.952], [3.998, 1.231, 17.112], [6.014, 6.617, 24.485], [9.516, 3.806, 24.538], [2.477, 0.318, 20.744], [2.519, 10.496, 23.018], [9.404, 9.588, 18.759], [6.016, 1.368, 24.487], [6.016, 5.247, 23.014], [5.94, 1.022, 16.607], [9.225, 7.858, 17.279], [7.8, 1.674, 17.072], [4.18, 1.831, 20.417], [7.766, 9.383, 22.727], [6.016, 10.497, 23.017], [9.517, 9.054, 24.538], [6.017, 3.808, 24.542], [7.701, 1.97, 20.439], [4.264, 6.658, 22.528], [8.252, 0.84, 18.934], [4.378, 8.426, 19.038], [9.44, 2.847, 20.691], [6.034, 5.561, 20.7], [4.266, 4.131, 22.727], [4.266, 7.909, 24.115], [6.142, 5.772, 14.496], [9.757, 2.35, 16.557], [7.767, 2.661, 24.115], [2.584, 9.532, 19.15], [6.004, 4.517, 18.814], [4.266, 9.381, 22.728], [2.497, 7.991, 20.62], [2.39, 4.405, 19.248], [4.196, 6.886, 20.447], [9.518, 10.496, 23.015], [0.77, 9.383, 22.728], [2.517, 5.246, 23.014], [7.766, 4.133, 22.726], [6.153, 0.256, 20.864], [9.671, 8.639, 14.427], [7.313, 3.037, 18.473], [7.137, 9.118, 18.732], [9.734, 0.153, 20.843], [9.517, 1.364, 24.488], [0.765, 6.657, 22.53], [9.53, 5.688, 20.964], [4.024, 1.261, 14.925], [6.043, 8.083, 20.804], [1.106, 0.031, 14.702], [3.934, 6.661, 15.767], [7.931, 1.994, 13.144], [9.552, 5.968, 17.315], [6.45, 7.733, 16.134], [6.188, 1.436, 14.321], [7.231, 2.821, 15.43], [9.555, 0.41, 11.649], [4.068, 5.517, 18.972], [4.552, 0.402, 19.03], [8.738, 10.308, 16.815], [2.344, 1.231, 14.21], [7.551, 4.472, 14.195], [5.829, 9.397, 19.668], [8.05, 8.872, 15.603], [0.652, 2.009, 17.409], [7.068, 10.223, 14.525], [1.768, 2.902, 14.111], [8.789, 5.282, 15.677], [2.096, 2.092, 16.558], [0.772, 3.184, 18.646], [0.799, 5.786, 18.819], [2.561, 0.85, 12.707], [2.308, 6.52, 15.126]]}, "structure_after_r2SCAN": {"cell_angstrom": [10.5, 10.5, 30.0], "elements": "O O O O Si O O Si O O O Si O O Si O O Si O O O O O O O O O O Si O Si O Si O O Si O Si O O O O Si O Si O O Si O O Si Si Si O O Si O O O O O Si Si O Si Si O Si Si Si O O O O O O O O O O Hf Hf Hf Hf Hf O Hf O O Hf Hf O O O O O O O O Hf O O O Hf Hf O Hf O O Hf Hf O Hf O O Hf O O O O O O Hf O O Hf Hf Hf O O Hf Hf Hf O Hf O O O O O O O O O O O O O O Zr O Zr O O O O O V Zr V Zr V O O O O O O O V", "tags": "01000010101100001000110010110110011101110110101010101000111111100011011021212121222121112212122222112212122111122221211112211211211122221111122111111111111111111111111111", "positions_angstrom": [[1.927, 1.31, 7.85], [2.943, 10.162, 17.231], [3.949, 4.829, 6.078], [0.362, 1.265, 5.729], [1.901, 1.433, 6.217], [4.692, 8.739, 5.594], [5.835, 5.237, 16.939], [2.369, 4.428, 6.208], [2.447, 5.369, 13.724], [0.579, 6.617, 7.652], [6.719, 7.086, 11.849], [5.677, 6.384, 15.81], [9.398, 4.539, 7.429], [5.057, 4.369, 8.279], [8.849, 8.543, 6.274], [2.846, 0.21, 5.702], [0.882, 9.171, 12.349], [0.757, 1.27, 8.966], [10.086, 7.746, 5.553], [2.122, 8.178, 6.073], [8.366, 5.16, 12.399], [9.174, 2.945, 10.985], [7.41, 8.107, 5.641], [7.438, 3.297, 8.655], [5.284, 2.904, 10.399], [5.612, 6.641, 6.888], [5.009, 8.031, 9.892], [1.276, 5.957, 16.145], [5.364, 5.053, 6.848], [0.82, 4.15, 12.035], [4.901, 2.979, 11.979], [6.166, 9.104, 7.712], [8.04, 3.655, 7.178], [3.403, 3.556, 12.062], [0.062, 4.966, 9.746], [8.725, 8.049, 9.451], [9.86, 1.13, 8.161], [0.124, 9.834, 11.087], [5.086, 1.338, 12.247], [0.943, 2.578, 9.874], [2.357, 2.89, 5.655], [7.44, 8.85, 10.012], [7.629, 5.899, 11.192], [6.804, 4.389, 6.367], [2.12, 3.977, 12.942], [1.598, 4.3, 7.664], [5.862, 9.556, 11.891], [5.981, 8.136, 6.405], [7.281, 1.102, 10.808], [1.528, 5.65, 5.454], [5.829, 0.456, 11.055], [9.491, 1.085, 6.574], [6.11, 3.87, 9.404], [8.904, 10.156, 6.122], [3.611, 9.394, 7.9], [0.962, 7.053, 6.135], [5.803, 3.487, 13.194], [9.978, 8.626, 10.253], [8.507, 6.527, 9.968], [1.053, 0.05, 9.981], [6.531, 5.017, 10.426], [8.521, 1.641, 11.712], [6.231, 8.304, 10.957], [8.875, 8.168, 7.848], [4.966, 9.235, 8.791], [0.256, 5.11, 8.167], [1.833, 7.985, 14.44], [0.088, 3.657, 10.69], [3.306, 9.262, 6.301], [0.694, 9.078, 13.95], [5.11, 0.134, 9.643], [8.444, 2.309, 6.354], [2.557, 6.735, 24.416], [2.488, 5.622, 20.83], [2.553, 1.486, 24.419], [3.932, 2.902, 18.43], [6.055, 9.175, 24.475], [5.887, 3.003, 20.431], [4.302, 1.525, 22.465], [2.437, 2.984, 20.554], [9.555, 5.364, 22.945], [4.305, 2.778, 24.049], [0.806, 8.027, 24.047], [7.9, 6.793, 20.397], [7.804, 8.028, 24.047], [0.57, 0.721, 18.499], [0.678, 7.137, 20.312], [9.276, 8.176, 20.102], [7.804, 1.528, 22.464], [0.805, 2.777, 24.048], [0.566, 1.816, 20.418], [2.556, 9.176, 24.479], [7.915, 5.752, 18.649], [0.806, 4.249, 22.659], [0.801, 1.526, 22.463], [2.555, 3.927, 24.477], [9.554, 6.732, 24.417], [7.802, 6.777, 22.462], [0.83, 8.724, 18.887], [4.039, 1.24, 17.052], [6.053, 6.734, 24.417], [9.555, 3.923, 24.47], [2.521, 0.414, 20.673], [2.557, 10.614, 22.95], [9.458, 9.642, 18.68], [6.055, 1.485, 24.419], [6.055, 5.364, 22.946], [5.986, 1.001, 16.559], [9.268, 7.861, 17.224], [7.841, 1.688, 17.022], [4.206, 1.911, 20.333], [7.804, 9.501, 22.659], [6.055, 10.614, 22.949], [9.556, 9.172, 24.47], [6.056, 3.926, 24.474], [7.744, 2.025, 20.364], [4.303, 6.775, 22.46], [8.282, 0.865, 18.88], [4.432, 8.467, 18.974], [9.475, 2.927, 20.594], [6.091, 5.654, 20.653], [4.305, 4.248, 22.66], [4.304, 8.026, 24.047], [6.259, 5.772, 14.436], [9.789, 2.361, 16.471], [7.805, 2.778, 24.048], [2.637, 9.586, 19.109], [6.109, 4.594, 18.768], [4.305, 9.499, 22.66], [2.544, 8.072, 20.565], [2.433, 4.474, 19.175], [4.239, 6.946, 20.377], [9.556, 10.614, 22.947], [0.809, 9.5, 22.66], [2.555, 5.363, 22.947], [7.804, 4.25, 22.658], [6.216, 0.326, 20.794], [9.728, 8.608, 14.386], [7.367, 3.071, 18.407], [7.154, 9.142, 18.662], [9.78, 0.26, 20.795], [9.555, 1.482, 24.42], [0.804, 6.775, 22.462], [9.561, 5.803, 20.897], [4.049, 1.248, 14.886], [6.074, 8.171, 20.777], [1.161, -0.019, 14.677], [4.019, 6.651, 15.683], [7.988, 2.081, 13.157], [9.601, 5.972, 17.28], [6.497, 7.748, 16.08], [6.209, 1.432, 14.307], [7.222, 2.828, 15.412], [9.605, 0.429, 11.716], [4.145, 5.538, 18.927], [4.598, 0.432, 18.987], [8.779, 10.318, 16.762], [2.379, 1.185, 14.164], [7.63, 4.424, 14.144], [5.865, 9.46, 19.613], [8.1, 8.873, 15.546], [0.687, 2.056, 17.329], [7.143, 10.243, 14.468], [1.781, 2.847, 14.05], [8.856, 5.242, 15.654], [2.123, 2.084, 16.474], [0.817, 3.257, 18.543], [0.831, 5.854, 18.764], [2.612, 0.783, 12.667], [2.395, 6.484, 15.061]]}, "run_times": ["melt and quench of 2 cells with the learned potential PET-MAD, 64 runs (170 atoms): 2,926 to 6,431 s each on 4 vCPUs (AMD EPYC, Intel Xeon).", "r²SCAN relaxation, 128 runs (170 atoms): 110 to 1,240 s each on 16 vCPUs (AMD EPYC, Intel Xeon).", "HSE06 single point, 3 runs (170 atoms): 637 to 2,384 s each on 16 vCPUs (AMD EPYC, Intel Xeon)."]}